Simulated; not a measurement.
{"material": "amorphous HfAl₂O₅", "defect": "Cu in place of Hf", "method": "These results are calculated by density functional theory, in the hybrid HSE06 unless a key names another functional. The film is modelled by 6 periodic cells, with no surface, which were chosen from 8 for a low energy and a wide gap. First the learned potential PET-MAD-S 1.6 quenched them from the melt at about 70 K/ps, with springs to keep hot anions from pairing. r²SCAN then aged each by keeping whichever of over 100 local disturbances lowered it, and r²SCAN+rVV10 relaxed it to zero stress. Plain r²SCAN then relaxed its atoms once more. Each site is a random Hf atom of a cell. The film only relaxes about the defect, and isn't melted or annealed with it, so an impurity that was there during growth may be bonded otherwise. Our plane-wave PAW DFT code relaxed each charge at fixed volume and spin, first in r²SCAN (500 eV) from distorted starts and from the neighbouring charges' structures, and then in HSE06 (450 eV) from the best of those, at the k-point (¼, ¼, ¼), with Γ too for the band edges. Spin–orbit coupling and zero-point motion are left out. Charged cells have Kumagai and Oba's correction, and vertical levels that of Gake et al., both in our own code, with the film's dielectric constants from perturbation theory in r²SCAN, at Γ in one to three of its cells. A carrier that is trapped away from the defect gets a point charge of its own, even in a neutral cell. Where such a neutral has one pair and no spin, the defect's point charge is shifted by the dipole of the ions' moves. With a distant carrier the correction is rough, and can be off by more than the error stated below.", "known_error": "In our tests, mostly on vacancies, H and main-group guests in oxides and nitrides, a site's thermodynamic level in HSE06 moved by 0.05 eV in VASP at the same structures (root mean square), by 0.2 in a cell four times as large, and by 0.2 with 60% more starts, which moved a mean of six sites by 0.1. Most hardly moved, and a few by 1 eV or more. Those starts moved HSE06's vertical levels by 0.4 eV, and formation energies in both HSE06 and r²SCAN by 0.2, apart from two sites in Si₃N₄. Where we compared them, HSE06's gaps of such cells lay from about 1.5 eV under measured ones (SiO₂ and AlN) to about 1 over (Nb₂O₅), so whether a level near an edge is in a real film's gap isn't settled.", "check_against_measurements": "In HSE06, eleven vertical levels in amorphous oxides were 0.9 eV from measured absorption, photoemission and detrapping energies (root mean square), which misses our bar of 0.6, though an absorption also has the attraction that these leave out. The error in a change was 1.2 eV, against 2.1 for predicting none. HSE06's thermodynamic levels in two silicate glasses failed against redox potentials in melts: under 80% of pairs were in order, and changes were worse than predicting none. A melt compensates each charge and these cells don't, and the errors follow the defect's charge, by about 1 eV for each unit.", "definitions": "A level is the Fermi level at which two relaxed charges are equal in energy, whatever barrier lies between them. A vertical level keeps the atoms of its first charge, and has no attraction between electron and hole. Each method's edges are its own highest filled and lowest empty levels of the same cell with nothing added. They can be tail states, and they and the film's own traps can lie on the miscoordinated atoms that a fast quench leaves. U is the level at which a charge gains an electron less that at which it loses one. It is given only at sites where every carrier is on or beside the defect, and the spin on the Cu changes in both steps with no bond between anions made or broken, so its mean needn't be the difference of the mean levels. A carrier counts as spread if under about half of it lies in a sphere of 15 atoms' volume. So small a cell can't hold a shallow, hydrogen-like state. A state with no unpaired electron is spin-restricted. Some vertical levels' final states were also tried with two unpaired electrons, of parallel or opposed spins, and the lowest that is on or beside the defect counts. Each method has its own state of each charge, which is the lowest that it found before any correction, except that one with a spread carrier has to be 0.7 eV lower to count, and one with a carrier trapped elsewhere 0.5 eV. Charges that weren't tried can be lower, as the film itself can trap further carriers. A bond is any contact within 0.45 Å of the covalent radii's sum that no third atom bridges at over 80°. But two cations, or two anions, that have two N or O neighbours in common count as bonded only if they share a filled orbital near the gap. Formation energies have the Fermi level at the method's own valence edge, and exchange atoms with fcc Cu and hcp Hf. They leave out what the glass itself gained, where undoing the defect shows a gain. If the Cu held all the change, its formal valence would be the charge plus 4.", "charges_tried": ["0", "−1", "−2", "−3"], "sites": 6, "levels": [{"charges": "0/−1", "above_valence_edge_in_hse06_ev": null, "below_conduction_edge_in_hse06_ev": null, "above_valence_edge_by_site_in_hse06_ev": [1.24, 1.3, 1.08, 0.67, 1.2, null], "above_valence_edge_in_r2scan_ev": null, "notes_on_hse06": ["At 3 of the 6 sites the spin changes on the atoms beside the Cu, and hardly on the Cu itself.", "At 1 of the 6 sites there is no value, as at charge 0 two holes may do better in the bond that they make in the cell with nothing added, which the search didn't settle."]}, {"charges": "−1/−2", "above_valence_edge_in_hse06_ev": {"mean": 1.89, "standard_deviation": 0.36, "sites": 6}, "below_conduction_edge_in_hse06_ev": {"mean": 3.84, "standard_deviation": 0.24, "sites": 6}, "above_valence_edge_by_site_in_hse06_ev": [2.39, 2.19, 1.49, 1.86, 1.89, 1.51], "above_valence_edge_in_r2scan_ev": {"mean": 1.58, "standard_deviation": 0.37, "sites": 6}, "notes_on_hse06": ["At 1 of the 6 sites the spin changes on the atoms beside the Cu, and hardly on the Cu itself."]}, {"charges": "−2/−3", "above_valence_edge_in_hse06_ev": {"mean": 4.3, "standard_deviation": 0.54, "sites": 6}, "below_conduction_edge_in_hse06_ev": {"mean": 1.43, "standard_deviation": 0.51, "sites": 6}, "above_valence_edge_by_site_in_hse06_ev": [4.52, 4.31, 3.83, 4.58, 5.03, 3.53], "above_valence_edge_in_r2scan_ev": {"mean": 3.36, "standard_deviation": 0.51, "sites": 6}}], "vertical_levels": [{"from_charge": "0", "to_charge": "−1", "above_valence_edge_in_hse06_ev": {"mean": 2.43, "standard_deviation": 0.4, "sites": 5}, "below_conduction_edge_in_hse06_ev": {"mean": 3.34, "standard_deviation": 0.3, "sites": 5}, "above_valence_edge_by_site_in_hse06_ev": [2.57, 2.56, 2.62, 1.73, 2.7, null], "notes_on_hse06": ["At 1 of the 6 sites there is no value, as a carrier lay away from the defect, the orbital nearest the gap wasn't the defect's, the changed state wasn't found on it, a calculation failed, or a relaxed state is in doubt. Any mean leaves such sites out."]}, {"from_charge": "−1", "to_charge": "0", "above_valence_edge_in_hse06_ev": {"mean": 0.11, "standard_deviation": 0.12, "sites": 3}, "below_conduction_edge_in_hse06_ev": {"mean": 5.76, "standard_deviation": 0.18, "sites": 3}, "above_valence_edge_by_site_in_hse06_ev": [0.01, 0.23, null, null, 0.07, null], "notes_on_hse06": ["At 3 of the 6 sites there is no value, as a carrier lay away from the defect, the orbital nearest the gap wasn't the defect's, the changed state wasn't found on it, a calculation failed, or a relaxed state is in doubt. Any mean leaves such sites out."]}, {"from_charge": "−1", "to_charge": "−2", "above_valence_edge_in_hse06_ev": {"mean": 3.19, "standard_deviation": 0.35, "sites": 6}, "below_conduction_edge_in_hse06_ev": {"mean": 2.55, "standard_deviation": 0.24, "sites": 6}, "above_valence_edge_by_site_in_hse06_ev": [3.48, 3.52, 2.78, 3.03, 3.47, 2.83]}, {"from_charge": "−2", "to_charge": "−1", "above_valence_edge_in_hse06_ev": {"mean": 0.74, "standard_deviation": 0.44, "sites": 6}, "below_conduction_edge_in_hse06_ev": {"mean": 4.99, "standard_deviation": 0.31, "sites": 6}, "above_valence_edge_by_site_in_hse06_ev": [1.35, 1.08, 0.35, 0.79, 0.7, 0.19]}, {"from_charge": "−2", "to_charge": "−3", "above_valence_edge_in_hse06_ev": {"mean": 5.89, "standard_deviation": 0.33, "sites": 6}, "below_conduction_edge_in_hse06_ev": {"mean": -0.16, "standard_deviation": 0.28, "sites": 6}, "above_valence_edge_by_site_in_hse06_ev": [6.28, 6.04, 5.36, 5.99, 6.02, 5.63], "notes_on_hse06": ["At 5 of the 6 sites it lies within the conduction band."]}, {"from_charge": "−3", "to_charge": "−2", "above_valence_edge_in_hse06_ev": {"mean": 2.39, "standard_deviation": 1.03, "sites": 6}, "below_conduction_edge_in_hse06_ev": {"mean": 3.34, "standard_deviation": 0.97, "sites": 6}, "above_valence_edge_by_site_in_hse06_ev": [2.6, 2.64, 1.8, 2.78, 3.81, 0.75]}], "u_by_charge_in_hse06_ev": {"−1": {"mean": 1.2, "sites": 1}, "−2": {"mean": 2.26, "standard_deviation": 0.28, "sites": 5}}, "states_in_hse06": [{"charge": "0", "sites_by_where_its_carriers_lie": null, "sites_where_it_is_the_lowest_of_the_charges_tried_somewhere_in_the_gap": 5, "sites_where_the_lowest_charge_is_unknown_as_one_has_no_energy": 1, "sites_by_unpaired_electrons": null, "sites_by_element_with_most_spin": null, "the_guests_spin_and_bonds_are_of": null, "spin_on_the_added_Cu_where_the_state_has_unpaired_electrons": null, "bonds_of_the_added_Cu": null, "formation_energy_in_r2scan_ev": null}, {"charge": "−1", "sites_by_where_its_carriers_lie": {"on or beside the defect": 6}, "sites_where_it_is_the_lowest_of_the_charges_tried_somewhere_in_the_gap": 5, "sites_where_the_lowest_charge_is_unknown_as_one_has_no_energy": 1, "sites_by_unpaired_electrons": {"2": 3, "0": 3}, "sites_by_element_with_most_spin": {"Cu": 2, "O": 1}, "spin_on_the_added_Cu_where_the_state_has_unpaired_electrons": {"mean": 0.95, "standard_deviation": 0.17, "sites": 3}, "bonds_of_the_added_Cu": {"O": {"mean_number": 4.7, "mean_length_angstrom": 1.91}}, "formation_energy_in_r2scan_ev": {"mean": 11.2, "standard_deviation": 0.51, "sites": 6}}, {"charge": "−2", "sites_by_where_its_carriers_lie": {"on or beside the defect": 6}, "sites_where_it_is_the_lowest_of_the_charges_tried_somewhere_in_the_gap": 5, "sites_where_the_lowest_charge_is_unknown_as_one_has_no_energy": 1, "sites_by_unpaired_electrons": {"1": 6}, "sites_by_element_with_most_spin": {"Cu": 6}, "spin_on_the_added_Cu_where_the_state_has_unpaired_electrons": {"mean": 0.74, "standard_deviation": 0.03, "sites": 6}, "bonds_of_the_added_Cu": {"O": {"mean_number": 4.5, "mean_length_angstrom": 1.98}}, "formation_energy_in_r2scan_ev": {"mean": 12.78, "standard_deviation": 0.71, "sites": 6}}, {"charge": "−3", "sites_by_where_its_carriers_lie": {"on or beside the defect": 6}, "sites_where_it_is_the_lowest_of_the_charges_tried_somewhere_in_the_gap": 5, "sites_where_the_lowest_charge_is_unknown_as_one_has_no_energy": 1, "sites_by_unpaired_electrons": {"0": 6}, "bonds_of_the_added_Cu": {"O": {"mean_number": 3.8, "mean_length_angstrom": 2.11}, "Al": {"mean_number": 0.2, "mean_length_angstrom": 2.88}}, "formation_energy_in_r2scan_ev": {"mean": 16.14, "standard_deviation": 0.93, "sites": 6}}], "film": {"cells": 6, "atoms_in_a_cell": {"Al": 28, "Hf": 14, "O": 70}, "atoms_of_all_its_cells_by_number_of_bonds_in_r2scan": {"Al": {"4": 67, "5": 84, "6": 17}, "Hf": {"5": 4, "6": 35, "7": 39, "8": 6}, "O": {"2": 12, "3": 315, "4": 93}}, "density_in_r2scan_rvv10_g_per_cm3": 5.79, "static_dielectric_constant_in_r2scan": 13.41, "electronic_dielectric_constant_in_r2scan": 3.41, "gap_in_hse06_ev": 5.73, "gap_in_r2scan_ev": 4.59, "cells_found_to_trap_one_hole_stably_with_nothing_added_in_hse06": "6 of 6", "level_of_that_hole_above_valence_edge_in_hse06_ev": {"mean": 0.83, "standard_deviation": 0.22, "sites": 6}, "cells_found_to_trap_one_electron_stably_with_nothing_added_in_hse06": "6 of 6", "level_of_that_electron_above_valence_edge_in_hse06_ev": {"mean": 5.22, "standard_deviation": 0.3, "sites": 6}}, "run_times": ["a batch of r²SCAN relaxations in our DFT code, 112 runs (112 atoms): 14 to 1,133 s each on 16 vCPUs (AMD EPYC, Intel Xeon).", "a batch of r²SCAN single points in our DFT code, 6 runs (112 atoms): 10 to 14 s each on 16 vCPUs (AMD EPYC).", "a batch of HSE06 relaxations in our DFT code, 39 runs (112 atoms): 91 to 4,626 s each on 16 vCPUs (AMD EPYC).", "a batch of HSE06 single points in our DFT code, 12 runs (112 atoms): 27 to 1,674 s each on 16 vCPUs (AMD EPYC).", "a further HSE06 single point in our DFT code, 10 runs (112 atoms): 642 to 2,630 s each on 8 vCPUs (Intel Xeon)."]}